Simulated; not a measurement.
{"formula": "Ac4NiAl3O12", "space_group": "I4/mmm", "property": "electric field gradients and quadrupole couplings", "method": {"name": "r²SCAN+U (U = 2.4 eV on Ni)", "program": "our DFT code", "known_error": "In our tests on 74 crystals, none a known magnet or with a U, 83 quadrupole couplings lay typically 10% from the measured ones, but small ones can be far off, and in four salts with nearly degenerate d orbitals Fe's Mössbauer splittings were mostly 1.6 to 3 times too large."}, "notes": ["The gradients are for atoms at rest. Vzz is the tensor's principal value of largest size. A coupling is the size of eQVzz/h, for the isotope's tabulated quadrupole moment Q (Stone, IAEA, INDC(NDS)-0833, 2021). A site's number counts its element's sites in the structure's order.", "The gradient at Ni is less sure than the known error says. In our repeats of gradients over 0.3 × 10²¹ V/m² that passed our other checks, our DFT code's and VASP's sizes differed by over a quarter at 17 of 48 sites of Ni and 12 of 44 of Ir, against 4% of all others.", "We haven't compared a gradient at Ac with measurement, so the known error doesn't cover it.", "The gradients are those of the magnetic state, whose order, uneven filling of the orbitals or slight distortion can give a site a gradient or an asymmetry that the structure's symmetry forbids. Where it makes a site's atoms differ, the largest is given. An NQR line leaves out the hyperfine field of that order, which would split it.", "The values leave out spin–orbit coupling.", "The remaining notes are on the crystal's structure and ground state.", "In our tests on oxides, the gap in r²SCAN with a U missed measured ones by 0.5 eV on average, and was about as often too wide as too narrow.", "r²SCAN+U can choose the wrong magnetic order, or give one to a crystal that really has none.", "With a U, an order of the d orbitals can distort a crystal far more than it really does."], "caution": "The crystal's structure or ground state is in some doubt; see the notes after the results.", "structure": {"cell": {"a": 7.701, "c": 7.851}, "sites": [["Ni", "2a", 0, 0, 0], ["Al", "2b", 0, 0, 0.5], ["Al", "4c", 0, 0.5, 0], ["Ac", "8f", 0.25, 0.25, 0.25], ["O", "4d", 0, 0.5, 0.25], ["O", "4e", 0, 0, 0.2638], ["O", "8i", 0.2498, 0, 0], ["O", "8j", 0.2457, 0.5, 0]], "relaxed_in": "r²SCAN+U (U = 2.4 eV on Ni)", "starting_structure": "a calculated one from the Alexandria database"}, "values": {"sites": {"Ni": {"Vzz_1e21_V_per_m2": -8.74, "asymmetry": 0.0, "isotope": "61Ni", "quadrupole_coupling_size_MHz": 34.2, "highest_NQR_line_MHz": 17.1}, "Al1": {"Vzz_1e21_V_per_m2": -2.26, "asymmetry": 0.0, "Vzz_axis": "along c (towards a neighbouring O)", "isotope": "27Al", "quadrupole_coupling_size_MHz": 8.0, "highest_NQR_line_MHz": 2.4}, "Al2": {"Vzz_1e21_V_per_m2": -1.4, "asymmetry": 0.03, "Vzz_axis": "at right angles to c (towards a neighbouring O)", "isotope": "27Al", "quadrupole_coupling_size_MHz": 4.97, "highest_NQR_line_MHz": 1.49}, "Ac": {"Vzz_1e21_V_per_m2": -2.54, "asymmetry": 0.4}, "O1": {"Vzz_1e21_V_per_m2": 3.68, "asymmetry": 0.0, "isotope": "17O", "quadrupole_coupling_size_MHz": 2.28, "highest_NQR_line_MHz": 0.683}, "O2": {"Vzz_1e21_V_per_m2": 3.94, "asymmetry": 0.0, "isotope": "17O", "quadrupole_coupling_size_MHz": 2.44, "highest_NQR_line_MHz": 0.732}, "O3": {"Vzz_1e21_V_per_m2": 9.47, "asymmetry": 0.11, "isotope": "17O", "quadrupole_coupling_size_MHz": 5.86, "highest_NQR_line_MHz": 1.75}, "O4": {"Vzz_1e21_V_per_m2": 3.35, "asymmetry": 0.19, "isotope": "17O", "quadrupole_coupling_size_MHz": 2.08, "highest_NQR_line_MHz": 0.618}}}, "ground_state": {"method": "r²SCAN+U", "program": "our DFT code", "energy_above_hull_meV_per_atom": 24, "magnetic_order": "antiferromagnetic", "kind_of_order_is_decided_in_this_method": false}, "notes_on_the_results": {"notes": ["By Löwdin's projections, Al1's p orbital along the axis of Vzz holds 0.45 electrons, and the two across it 0.44 each on average; Al2's p orbital along the axis of Vzz holds 0.45 electrons, and the two across it 0.44 each on average. These counts move charge from anions to cations, so they compare only between sites with like neighbours, and to about 0.03 electron. In our tests an imbalance of under 0.2 electron followed the gradient poorly.", "The remaining notes are on the crystal's structure and ground state.", "The crystal's relaxation began in space group Im-3m with 20 atoms in the primitive cell, and didn't keep that symmetry.", "The magnetic order is undecided, since the lowest states are too close to rank with confidence.", "The electrons with a U may settle in several states, and this is the lowest that a search found in this cell."]}, "run_times": {"this_property": ["Our DFT code, r²SCAN+U single point with electric field gradients (40 atoms, 5×5×5 k-mesh, spin-polarised): 41 s on 16 vCPUs (Intel Xeon).", "Our DFT code, r²SCAN+U single point (40 atoms, 5×5×5 k-mesh, spin-polarised): 47 s on 16 vCPUs (Intel Xeon).", "Together these used 23 vCPU-minutes."]}}